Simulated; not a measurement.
{"formula": "LiLa2VO6", "space_group": "P-1", "property": "orbital make-up of the electronic states", "method": {"name": "r²SCAN, with Löwdin's projections of the states", "program": "our DFT code", "known_error": "In our tests on 61 crystals, our DFT code and VASP agreed within 0.05 eV on a centre and 1 point on a share nine times in ten, but another choice of orbitals often changes a share by 10 to 60% of itself, and typically moves a centre by 0.1 eV, or by 0.3 for an early metal's d and 0.7 for a metal's p."}, "notes": ["Our DFT code projects the states on free atoms' orbitals, made orthogonal by Löwdin's method, and our own script averages over energy, so counts and shares are approximate.", "A shell's centre is the mean energy of the middle 80% of its filled states, over all its element's atoms, and its marks are the means around their 10% and 90% points. Its count includes its share of the bonds, so a formally empty shell has one too.", "What a shell has below the lowest energy that is counted, as in the 2s bands of N, O and F, is left out, so its count can be short.", "Energies are from the valence-band top, and states are counted down to −12 eV. A shell may have gaps between its marks, so its centre is a mean and needn't be a level. Weight in a distant band can pull a mark far out, and the centre too.", "The shares of the highest filled and the lowest empty state are means over any states that are degenerate with them. Those within 0.3 eV can differ, since a flatter band nearby can outweigh that state.", "The rest of the states lies in shells that aren't named, such as most elements' outer s, or in no orbital, as between the atoms. Most metals' empty p shells aren't projected on, so their neighbours' counts and shares take in part of that weight.", "The d shell of La is wide enough to take in part of the neighbours' states, so its weight in the filled states can be too high.", "The f shell of La is empty in the free atom, so its count is mixed in from other states, and its weight in the filled states depends much on the projection.", "The remaining notes are on the crystal's structure and ground state.", "In a chromate or an alkali metal's vanadate, the gap in r²SCAN can be too wide, as four were by 15 to 23% in our tests."], "structure": {"cell": {"a": 5.822, "b": 5.81, "c": 8.52, "alpha": 98.07, "beta": 100.77, "gamma": 92.75}, "sites": [["Li", "2i", 0.1648, 0.1644, 0.5003], ["La", "2i", 0.2098, 0.475, 0.8511], ["La", "2i", 0.2951, 0.0393, 0.1498], ["V", "2i", 0.2903, 0.6787, 0.4394], ["O", "2i", 0.0045, 0.7497, 0.9978], ["O", "2i", 0.0746, 0.8569, 0.3668], ["O", "2i", 0.1721, 0.4017, 0.3591], ["O", "2i", 0.3435, 0.7261, 0.6441], ["O", "2i", 0.4737, 0.2405, 0.6387], ["O", "2i", 0.4934, 0.248, 0.9929]], "relaxed_in": "r²SCAN", "starting_structure": "a measured one from the Crystallography Open Database"}, "values": {"filled_shells": {"La 5d": {"electrons_per_atom": 1.1, "centre_eV": -1.92, "lower_mark_eV": -3.6, "upper_mark_eV": -0.8}, "La 4f": {"electrons_per_atom": 0.2, "centre_eV": -0.97, "lower_mark_eV": -2.3, "upper_mark_eV": -0.2}, "V 3d": {"electrons_per_atom": 3.0, "centre_eV": -3.64, "lower_mark_eV": -4.1, "upper_mark_eV": -2.5}, "O 2p": {"electrons_per_atom": 4.8, "centre_eV": -2.02, "lower_mark_eV": -3.8, "upper_mark_eV": -0.6}}, "shares_within_0.3_eV_of_the_valence_band_top_percent": {"O 2p": 88, "La 4f": 4, "La 5d": 3, "the rest": 4}, "shares_within_0.3_eV_of_the_conduction_band_bottom_percent": {"V 3d": 68, "O 2p": 25, "La 5d": 3, "La 4f": 2, "the rest": 3}, "shares_of_the_highest_filled_state_percent": {"O 2p": 89, "La 4f": 4, "La 5d": 4, "the rest": 3}, "shares_of_the_lowest_empty_state_percent": {"V 3d": 69, "O 2p": 21, "La 5d": 6, "La 4f": 1, "the rest": 3}}, "ground_state": {"method": "r²SCAN", "program": "our DFT code", "energy_above_hull_meV_per_atom": 0, "magnetic_order": "none"}, "run_times": {"this_property": ["Our DFT code, r²SCAN single point with density of states (20 atoms, 75 k-points, 700-point k-mesh for the density of states): 75 s on 16 vCPUs (AMD EPYC)."]}}